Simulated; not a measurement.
{"formula": "Y3VO6", "space_group": "R-3", "property": "orbital make-up of the electronic states", "method": {"name": "r²SCAN+U (U = 1 eV on V), with Löwdin's projections of the states", "program": "our DFT code", "known_error": "In our tests on eleven compounds of Cr to Ni, VASP's U, which acts on other orbitals than our DFT code's, gave the d states 1 to 9 points more of the valence edge, in one made the lowest empty state another band's, and moved the d states' centre up by up to 0.4 eV and the anion's p down by up to 0.6 in the five where those were compared, while another choice of orbitals often changes a share by 10 to 60% of itself."}, "notes": ["Our DFT code projects the states on free atoms' orbitals, made orthogonal by Löwdin's method, and our own script averages over energy, so counts and shares are approximate.", "A shell's centre is the mean energy of the middle 80% of its filled states, over all its element's atoms, and its marks are the means around their 10% and 90% points. Its count includes its share of the bonds, so a formally empty shell has one too.", "What a shell has below the lowest energy that is counted, as in the 2s bands of N, O and F, is left out, so its count can be short.", "Energies are from the valence-band top, and states are counted down to −12 eV. A shell may have gaps between its marks, so its centre is a mean and needn't be a level. Weight in a distant band can pull a mark far out, and the centre too.", "The U lowers the filled states of the shell that it acts on and raises the empty ones, so these figures depend on its size.", "The shares of the highest filled and the lowest empty state are means over any states that are degenerate with them. Those within 0.3 eV can differ, since a flatter band nearby can outweigh that state.", "The rest of the states lies in shells that aren't named, such as most elements' outer s, or in no orbital, as between the atoms. Most metals' empty p shells aren't projected on, so their neighbours' counts and shares take in part of that weight.", "The d shell of Y is wide enough to take in part of the neighbours' states, so its weight in the filled states can be too high.", "The remaining notes are on the crystal's structure and ground state.", "In our tests on oxides, the gap in r²SCAN with a U missed measured ones by 0.5 eV on average, and was about as often too wide as too narrow.", "r²SCAN+U can choose the wrong magnetic order, or give one to a crystal that really has none."], "caution": "The crystal's structure or ground state is in some doubt; see the notes after the results.", "structure": {"cell": {"a": 9.382, "c": 10.703}, "sites": [["Y", "18f", 0.0426, 0.2679, 0.2019], ["V", "3a", 0, 0, 0], ["V", "3b", 0, 0, 0.5], ["O", "18f", 0.0278, 0.1847, 0.8849], ["O", "18f", 0.028, 0.2038, 0.4027]], "relaxed_in": "r²SCAN+U (U = 1 eV on V)", "starting_structure": "a calculated one from the Alexandria database"}, "values": {"filled_shells": {"Y 4d": {"electrons_per_atom": 1.2, "centre_eV": -4.21, "lower_mark_eV": -5.3, "upper_mark_eV": -2.9}, "V 3d": {"electrons_per_atom": 3.1, "centre_eV": -2.3, "lower_mark_eV": -5.0, "upper_mark_eV": -0.1}, "O 2p": {"electrons_per_atom": 5.0, "centre_eV": -3.69, "lower_mark_eV": -5.0, "upper_mark_eV": -2.5}}, "shares_within_0.3_eV_of_the_valence_band_top_percent": {"V 3d": 74, "O 2p": 22, "Y 4d": 3, "the rest": 2}, "shares_within_0.3_eV_of_the_conduction_band_bottom_percent": {"V 3d": 86, "O 2p": 9, "Y 4d": 3, "the rest": 2}, "shares_of_the_highest_filled_state_percent": {"V 3d": 73, "O 2p": 23, "Y 4d": 3, "the rest": 1}, "shares_of_the_lowest_empty_state_percent": {"V 3d": 88, "O 2p": 7, "Y 4d": 3, "the rest": 2}, "other_spins_edge_below_the_valence_band_top_eV": 2.19, "other_spins_edge_above_the_conduction_band_bottom_eV": 1.08, "top_and_bottom_have_opposite_spins": false}, "ground_state": {"method": "r²SCAN+U", "program": "our DFT code", "energy_above_hull_meV_per_atom": 22, "magnetic_order": "ferromagnetic", "kind_of_order_is_decided_in_this_method": false}, "notes_on_the_results": {"notes": ["The remaining notes are on the crystal's structure and ground state.", "The magnetic order is undecided, since the lowest states are too close to rank with confidence.", "The electrons with a U may settle in several states, and this is the lowest that a search found in this cell."]}, "run_times": {"this_property": ["Our DFT code, r²SCAN+U single point with density of states (20 atoms, 4×4×4 k-mesh, 9×9×9 k-mesh for the density of states, spin-polarised): 37 s on 16 vCPUs (AMD EPYC)."]}}